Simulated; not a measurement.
{"formula": "C8H13BaCoNO10", "space_group": "P-1", "property": "refractive index and optical absorption", "method": {"name": "r²SCAN+U+rVV10 by independent particles, moved to HSE06's gap, without excitons, local fields, phonons or spin–orbit coupling", "program": "dft", "known_error": "We have no test on magnets, and in our tests on 54 other crystals with direct gaps over 1.2 eV, it missed the refractive index measured below the gap by 3% on average."}, "notes": ["In a magnet one shift for all transitions is crude, and those within an ion's own shell, which colour many such crystals, are missing.", "The onsets share the error of HSE06's gap. In our tests on 44 magnetic insulators of 3d metals, HSE06 missed the measured gap, mostly an edge of absorption, by 0.7 eV on average, and was usually too wide.", "Coordinates of k are in the reciprocal axes of the conventional cell.", "The remaining notes are on the crystal's structure and ground state.", "In our tests on oxides, the gap in r²SCAN with a U missed measured ones by 0.5 eV on average, and was about as often too wide as too narrow.", "r²SCAN+U+rVV10 can choose the wrong magnetic order, or give one to a crystal that really has none."], "caution": "Some of these results are doubtful; see the notes after them.", "values": {"refractive_index_at_long_wavelengths": 1.64, "electronic_permittivity": 2.7, "refractive_index_at_589_nm": 1.66, "refractive_index_at_589_nm_by_polarisation": {"at 20° from a": 1.63, "nearly perpendicular to the ab plane": 1.66, "at 46° from b": 1.7}, "birefringence_at_long_wavelengths": 0.067, "birefringence_at_589_nm": 0.071, "abbe_number": 53, "onset_of_direct_absorption_at_1_per_μm_eV": 5.12, "onset_above_band_gap_eV": 0.22, "onset_of_direct_absorption_at_10_per_μm_eV": 6.52, "direct_absorption_at_589_nm_per_μm": 0, "efficiency_of_an_ideal_solar_cell_0.5_μm_thick_by_direct_absorption_percent": 0.0}, "structure": {"cell": {"a": 9.278, "b": 9.501, "c": 9.546, "alpha": 61.59, "beta": 62.6, "gamma": 63.8}, "sites": [["Ba", "2i", 0.25, 0.1417, 0.0178], ["Co", "2i", 0.1844, 0.9244, 0.708], ["C", "2i", 0.0396, 0.7748, 0.3162], ["C", "2i", 0.1987, 0.6346, 0.2957], ["C", "2i", 0.2012, 0.5864, 0.9254], ["C", "2i", 0.3556, 0.5699, 0.7723], ["C", "2i", 0.3971, 0.8616, 0.3987], ["C", "2i", 0.4262, 0.8476, 0.8555], ["C", "2i", 0.4886, 0.2611, 0.4934], ["C", "2i", 0.4841, 0.2864, 0.2248], ["O", "2i", 0.0531, 0.9236, 0.2352], ["O", "2i", 0.0123, 0.1875, 0.3292], ["O", "2i", 0.1137, 0.733, 0.9275], ["O", "2i", 0.1008, 0.2524, 0.5914], ["O", "2i", 0.1304, 0.4321, 0.7366], ["O", "2i", 0.1653, 0.4568, 0.0387], ["O", "2i", 0.2678, 0.9668, 0.4595], ["O", "2i", 0.3044, 0.9688, 0.8098], ["O", "2i", 0.4386, 0.8591, 0.2561], ["O", "2i", 0.48, 0.8352, 0.9599], ["N", "2i", 0.422, 0.7146, 0.6857], ["H", "2i", 0.018, 0.4654, 0.8162], ["H", "2i", -0.0193, 0.294, 0.3408], ["H", "2i", 0.1148, 0.3842, 0.6755], ["H", "2i", 0.0922, 0.1089, 0.3922], ["H", "2i", 0.1743, 0.5141, 0.3763], ["H", "2i", 0.2511, 0.644, 0.1642], ["H", "2i", 0.2912, 0.6515, 0.3225], ["H", "2i", 0.3116, 0.5622, 0.6884], ["H", "2i", 0.3611, 0.2653, 0.3104], ["H", "2i", 0.3866, 0.2066, 0.5381], ["H", "2i", 0.4294, 0.3786, 0.5185], ["H", "2i", 0.451, 0.4517, 0.809], ["H", "2i", 0.457, 0.4073, 0.1272]], "relaxed_in": "r²SCAN+U+rVV10 (U = 2.3 eV on Co)", "starting_structure": "a measured one from the Crystallography Open Database"}, "ground_state": {"method": "r²SCAN+U+rVV10", "program": "dft", "energy_above_hull_meV_per_atom": 107, "magnetic_order": "ferromagnetic", "kind_of_order_is_decided_in_this_method": false}, "notes_on_the_results": {"notes": ["Every transition is moved up by 0.97 eV, which makes the least direct gap 5.10 eV, as in HSE06. The band gap in HSE06 is 4.89 eV, and without a phonon or the flip of a spin nothing is absorbed between the two.", "The transition across r²SCAN+U+rVV10's least direct gap, at the zone-boundary point k = (0, 0.5, 0), is weak: its Kane energy 2|p|²/m is 0.06 eV, as a mean over polarisations. The first transition at that point whose mean Kane energy is 1 eV or more lies 1.57 eV higher.", "Some polarisation reaches 1 per μm at 5.10 eV, but from 5.31 to 5.56 eV none does, and only at 5.68 eV do they all. The first polarisation lies at 44° from a and the last at 25° from c, 61° apart. In between, the strongest absorption falls back to 0.24 per μm, at 5.50 eV.", "Up to 12 eV, the mean ε₂, smoothed by 0.1 eV, has peaks of 1.9 at 7.8 eV and 2.5 at 10.0 eV.", "A weaker band lies below the main absorption, and the onset at 1 per μm may be either's.", "The remaining notes are on the crystal's structure and ground state.", "The crystal's relaxation moved far from the starting structure.", "Its volume ends 8% smaller than in the measured structure from which it began.", "The lowest calculated mixture of competing phases rests on the fitted energy of Co, with which that metal's compounds are usually off by 0.1 eV for each of its atoms, and seldom by over 0.3. Alloys and other metal-rich compounds of Co are left out in r²SCAN+U+rVV10, and one of them might lower the mixture.", "The magnetic order is undecided, since the lowest states are too close to rank with confidence.", "The gap depends on the order: in r²SCAN+U+rVV10 and on the same k-points, another state, with opposed spins and no net moment, has a gap that is 0.16 eV wider."]}, "run_times": {"this_property": ["HSE06 single point with band energies (68 atoms, 12 k-points, bands at 6 k-points, spin-polarised): 88 s on 32 vCPUs (Intel Xeon).", "r²SCAN+U+rVV10 single point with independent-particle optics (68 atoms, 4×4×4 k-mesh, 317 bands, k·p interpolation between the k-points, spin-polarised): 4.9 min on 16 vCPUs (Intel Xeon).", "r²SCAN+U+rVV10 single point with independent-particle optics (68 atoms, 4×4×4 k-mesh, 1 k-point for the optics, 120 empty bands, spin-polarised): 7.0 min on 16 vCPUs (Intel Xeon).", "Together these used 4.0 vCPU-hours."]}}